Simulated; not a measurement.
{"formula": "BaCu4Sb2", "space_group": "R-3m", "property": "Bader charges", "method": {"name": "r²SCAN, with Bader's analysis of the density", "program": "our DFT code", "known_error": "In our tests on over 100 crystals, our DFT code's and VASP's mean charges of an element differed by 0.01 e in the median, and by about 0.3 e at most, in perchlorates, where our DFT code's match a calculation with all the electrons."}, "notes": ["Sites are numbered by element in the order of the structure's list, and are given only where an element's atoms differ by 0.05 e or more.", "A Bader charge is not an oxidation state: in a salt it's usually smaller, and in an alloy it also counts how the atoms share the space.", "Our own script averages the atoms' charges, and gives any maximum of the density on a bond between two like atoms of a non-metal or metalloid to those atoms.", "Electrons between the atoms, as in an electride, count as an atom's unless the density has a maximum there.", "The values leave out spin–orbit coupling."], "values": {"mean_charges_e": {"Ba": 1.21, "Cu": 0.02, "Sb": -0.63}, "charges_of_unlike_sites_e": {"Cu1": 0.09, "Cu2": -0.06}, "mean_basin_volumes_Å3": {"Ba": 28.7, "Cu": 14.1, "Sb": 29.3}}, "structure": {"cell": {"a": 4.368, "c": 26.094}, "sites": [["Ba", "3a", 0, 0, 0], ["Cu", "6c", 0, 0, 0.1414], ["Cu", "6c", 0, 0, 0.45], ["Sb", "6c", 0, 0, 0.2424]], "relaxed_in": "r²SCAN", "starting_structure": "a calculated one from the Alexandria database"}, "ground_state": {"method": "r²SCAN", "program": "our DFT code", "energy_above_hull_meV_per_atom": 88, "magnetic_order": "none"}, "run_times": {"this_property": ["Our DFT code, r²SCAN single point with Bader charges (7 atoms, 722 k-points): 33 s on 4 vCPUs (Intel Xeon)."]}}